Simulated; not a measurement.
{"formula": "AgCu5Br12", "space_group": "P-1", "property": "a calculation that gave no result", "of": {"calculation": "a fit to the energies of spin orders", "settings": {"transition": "Néel"}}, "method": {"name": "a fit to the energies of spin orders, for the crystal as relaxed in r²SCAN+U+rVV10 (U = 3 eV on Cu)", "program": "The DFT code for the ground state"}, "notes": ["The remaining notes are on the crystal's structure and ground state.", "In our tests on five chlorides and bromides, the gap in r²SCAN with a U was up to 1.5 eV too narrow.", "r²SCAN+U+rVV10 can choose the wrong magnetic order, or give one to a crystal that really has none.", "Where Cu is beyond divalent, the gap and the moments can be false: r²SCAN with a U gave both to LaCuO₃, whose films are paramagnetic metals (Wang et al., arXiv:2504.07369, 2025)."], "structure": {"cell": {"a": 6.378, "b": 6.369, "c": 12.352, "alpha": 85.41, "beta": 80.73, "gamma": 68.01}, "sites": [["Ag", "1a", 0, 0, 0], ["Cu", "1f", 0.5, 0, 0.5], ["Cu", "2i", 0.1676, 0.6669, 0.501], ["Cu", "2i", 0.3351, 0.3336, -0.0003], ["Br", "2i", 0.0918, 0.3078, 0.8742], ["Br", "2i", 0.1525, 0.3886, 0.3815], ["Br", "2i", 0.1814, 0.9442, 0.6203], ["Br", "2i", 0.2662, 0.0476, 0.125], ["Br", "2i", 0.4258, 0.6159, 0.8786], ["Br", "2i", 0.4835, 0.7222, 0.381]], "relaxed_in": "r²SCAN+U+rVV10 (U = 3 eV on Cu)", "starting_structure": "a calculated one from the Alexandria database"}, "ground_state": {"method": "r²SCAN+U+rVV10", "program": "dft", "energy_above_hull_meV_per_atom": 4, "magnetic_order": "antiferromagnetic"}, "notes_on_the_results": {"notes": ["The calculation in r²SCAN+U+rVV10 (U = 3 eV on Cu) gave no ordering temperature. The couplings were to be fitted to the energies of collinear orders. 15 runs were made, in cells of up to 36 atoms, of which 7 are left out, for moments that changed their sizes or directions. The k-meshes have 24 to 50 points. That leaves too few to fix the couplings, so there are no values. Spins that turn over or change size with their order don't follow a Heisenberg model."]}, "run_times": {"this_calculation": ["r²SCAN+U+rVV10 single point, 15 runs (spin-polarised): from 24 s to 91 s (both of those: 36 atoms, 24 k-points) on 16 vCPUs (Intel Xeon), summing to 12 min."]}}